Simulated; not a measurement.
{"formula": "LiCoO2", "space_group": "R-3m", "property": "the optical frequencies, with the atoms that move in each", "method": {"name": "lattice dynamics at Γ, starting from the crystal as relaxed in MS2", "program": "VASP 6.6.1", "run_in": "MS2", "as_run": ["VASP calculated the vibrations at Γ from displacements in MS2, for the relaxed crystal."], "in_general": "The harmonic frequencies at the zone centre of the primitive cell are calculated in the ground state's own method and magnetic order, for a metal or an insulator. They leave out the longitudinal shift, anharmonicity and the rest of the zone, so they can't show that a crystal is stable. Against 15 or more crystals' measurements, r²SCAN's and HSE06's highest frequency was typically 2 or 3% off, more if soft. Our DFT code gives the force constants, or VASP the forces on displaced atoms, from which our own scripts take them. The scripts impose the crystal's symmetry and the acoustic sum rule, and find the modes."}, "notes": ["VASP calculated the vibrations at Γ from displacements in MS2, for the relaxed crystal."], "structure": {"cell": {"a": 2.806, "c": 13.969}, "sites": [["Li", "3a", 0, 0, 0], ["Co", "3b", 0, 0, 0.5], ["O", "6c", 0, 0, 0.2401]], "relaxed_in": "MS2", "starting_structure": "a measured one from the Crystallography Open Database"}, "values": {"lowest_optical_vibration_at_Γ_in_cm⁻¹": 243, "highest_vibration_at_Γ_without_the_longitudinal_shift_in_cm⁻¹": 606}, "notes_on_the_results": {"notes": ["Optical vibrations at Γ in cm⁻¹, each with the element that has the largest share of its kinetic energy: 243 (×2, 93% Li), 401 (88% Li), 506 (×2, 100% O), 564 (×2, 66% O), 606 (100% O), 606 (55% O). In a polar crystal these are the transverse frequencies.", "Each element's frequency in cm⁻¹, if one of its atoms moved in every primitive cell, all in step, with the other atoms held, as a root mean square over sites and directions: Li 301, Co 351 and O 503. That leaves out the forces between an atom and its own copies, the nearest 2.8 Å away, so an atom that moved alone could be far faster. The root mean square of all the frequencies at Γ, with the three acoustic ones as zero, is 424 cm⁻¹."]}, "run_times": {"this_calculation": ["VASP, MS2 forces in one displaced cell for Γ phonons, 6 runs (4 atoms, 500 k-points): 33 to 64 s each on 16 vCPUs, summing to 5.1 min."]}}